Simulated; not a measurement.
{"formula": "Co", "space_group": "P6_3/mmc", "property": "the elastic constants, and the bulk, shear and Young's moduli", "method": {"name": "small strains, starting from the crystal as relaxed in vdW-DF2", "program": "VASP 6.6.1", "run_in": "vdW-DF2", "as_run": ["VASP strained the relaxed crystal, in vdW-DF2."], "in_general": "The cell is strained slightly along each independent direction, its atoms are relaxed, and the elastic constants are read from the stresses, in the ground state's own method and magnetic order. The moduli are Hill's means for a dense polycrystal at 0 K. They say how a perfect crystal gives at first, and nothing of when it yields or breaks. Our DFT code, VASP or ABINIT gives the forces and stresses, and our own scripts fit the constants to them. Outside our DFT code they also relax the atoms, and they correct VASP's stress for its cutoff."}, "notes": ["VASP strained the relaxed crystal, in vdW-DF2."], "values": {"bulk_modulus_in_GPa": 177, "shear_modulus_in_GPa": 82, "Young's_modulus_in_GPa": 212}, "structure": {"cell": {"a": 2.554, "c": 4.122}, "sites": [["Co", "2c", "1/3", "2/3", 0.25]], "relaxed_in": "vdW-DF2", "starting_structure": "a measured one from the Crystallography Open Database"}, "notes_on_the_results": {"notes": ["Elastic constants in GPa (atoms relaxed under strains of about 2%, x along a and y in the plane of a and b): C₁₁ = 289, C₁₂ = 142, C₁₃ = 100, C₃₃ = 332, C₄₄ = 76.0.", "A polycrystal, by Hill's mean: bulk modulus 177 GPa, shear modulus 81.6 GPa, Young's modulus 212 GPa, Poisson's ratio 0.30."]}, "run_times": {"this_calculation": ["The learned potential PET-OMat, finite-difference Hessian to precondition DFT's relaxation, 5 runs (2 atoms): 1 to 11 s each on 4 vCPUs (AMD EPYC), summing to 24 s.", "VASP, vdW-DF2 relaxation in a fixed cell for the elastic constants, 5 runs (2 atoms, 20,480 k-points, spin-polarised): from 1.8 min (1 step) to 65 min (3 steps) on 16 vCPUs, summing to 2.0 h.", "Together these used 32 vCPU-hours."]}}